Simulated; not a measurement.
{"formula": "TiV7O12", "space_group": "P1", "property": "refractive index and optical absorption", "method": {"name": "r²SCAN+U by independent particles, moved to HSE06's gap, without excitons, local fields, phonons or spin–orbit coupling", "program": "dft", "known_error": "We have no test on magnets, and in our tests on 54 other crystals with direct gaps over 1.2 eV, it missed the refractive index measured below the gap by 3% on average."}, "notes": ["HSE06 can hold up moments and open a false gap in a compound that is really a metal, as many with one d electron or a mixed valence are.", "The onsets share the error of HSE06's gap. In our tests on seven magnetic oxides of Ti or V, HSE06's gap was 0.9 to 2.2 eV wider than the measured one.", "The remaining notes are on the crystal's structure and ground state.", "In our tests on oxides, the gap in r²SCAN with a U missed measured ones by 0.5 eV on average, and was about as often too wide as too narrow.", "r²SCAN+U can choose the wrong magnetic order, or give one to a crystal that really has none."], "caution": "Some of these results are doubtful; see the notes after them.", "values": {"refractive_index_at_long_wavelengths": 2.88, "electronic_permittivity": 8.28, "refractive_index_at_589_nm": 2.59, "refractive_index_at_589_nm_by_polarisation": {"at 24° from c": 2.4, "nearly perpendicular to the bc plane": 2.69, "at 31° from b": 2.71}, "birefringence_at_long_wavelengths": 0.371, "birefringence_at_589_nm": 0.307, "abbe_number": null, "onset_of_direct_absorption_at_1_per_μm_eV": 1.15, "onset_above_band_gap_eV": 0.08, "onset_of_direct_absorption_at_10_per_μm_eV": 1.18, "direct_absorption_at_589_nm_per_μm": 23, "efficiency_of_an_ideal_solar_cell_0.5_μm_thick_by_direct_absorption_percent": 30.5}, "structure": {"cell": {"a": 5.021, "b": 5.482, "c": 7.461, "alpha": 96.56, "beta": 90, "gamma": 89.73}, "sites": [["Ti", "1a", -0.0074, 0.0037, -0.0022], ["V", "1a", -0.0054, 0.4114, 0.2979], ["V", "1a", 0.4973, 0.5171, 0.4896], ["V", "1a", 0.4956, 0.9069, 0.7904], ["V", "1a", 0.4953, 0.5067, 0.9921], ["V", "1a", 0.501, 0.9005, 0.3005], ["V", "1a", 0.9962, 0.0157, 0.4921], ["V", "1a", 0.9969, 0.4061, 0.7929], ["O", "1a", 0.1491, 0.3611, 0.5505], ["O", "1a", 0.1451, 0.0566, 0.2317], ["O", "1a", 0.1806, 0.7122, 0.8986], ["O", "1a", 0.3058, 0.2001, 0.8969], ["O", "1a", 0.3403, 0.8668, 0.5503], ["O", "1a", 0.3396, 0.5507, 0.2338], ["O", "1a", 0.6445, 0.5582, 0.7438], ["O", "1a", 0.6611, 0.8626, 0.043], ["O", "1a", 0.6918, 0.2111, 0.3935], ["O", "1a", 0.8144, 0.7117, 0.3956], ["O", "1a", 0.8499, 0.0586, 0.7451], ["O", "1a", 0.843, 0.3559, 0.0405]], "relaxed_in": "r²SCAN+U (U = 1.4 eV on Ti and 1 eV on V)", "starting_structure": "a guess, made by putting other elements into another crystal's structure, and relaxing or resizing it with learned potentials"}, "ground_state": {"method": "r²SCAN+U", "program": "dft", "energy_above_hull_meV_per_atom": 2, "magnetic_order": "antiferromagnetic"}, "notes_on_the_results": {"notes": ["Every transition is moved up by 0.63 eV, which makes the least direct gap 1.15 eV, as in HSE06. The band gap in HSE06 is 1.07 eV, and without phonons nothing is absorbed between the two.", "The transition across r²SCAN+U's least direct gap is weak: its Kane energy 2|p|²/m is 0.14 eV, as a mean over polarisations. No transition at that point up to 3.0 eV higher has a mean Kane energy of 1 eV. But absorption is strong just above that gap, so the transition across the least direct gap doesn't describe the edge.", "Some polarisation reaches 1 per μm at 1.15 eV, and at 1.30 eV all of them do, a spread of 0.15 eV. The first polarisation lies at 9° from b and the last at 22° from a, 90° apart.", "Up to 8 eV, the mean ε₂, smoothed, has peaks of 4.9 at 1.3 eV, 5.7 at 2.3 eV and 4.2 at 5.5 eV.", "Light of 589 nm lies above the direct gap, so the index there is the real part of a complex one, which we haven't tested and which can change fast with the wavelength. The mean index doesn't rise from 656 nm to 486, where it is 2.75 and 2.30, so it has no Abbe number.", "Sunlight (AM1.5G) offers 44.8 mA/cm² above the band gap of 1.07 eV, of which a film 500 nm thick on a mirror, with no reflection at its front, absorbs 42.4 by direct transitions. With only the radiative loss of a perfect absorber with that gap, a film's efficiency would be 30.5%. That is as uncertain as the absorption near the edge.", "The shift exceeds the gap that it corrects, so the strength of the absorption near the edge is uncertain. Where that absorption is strong, the index is uncertain too, even at long wavelengths. In a magnet one shift for all transitions is crude, and those within an ion's own shell, which colour many such crystals, are missing.", "The remaining notes are on the crystal's structure and ground state.", "Against the structure on which the magnetic orders were first compared, the lowest one's relaxation strains the crystal by up to 1.1% and shifts atoms by up to 0.08 Å."]}, "run_times": {"this_property": ["HSE06 single point with band energies (40 atoms, 16 k-points, bands at 1 k-point, spin-polarised): 4.0 min on 16 vCPUs (AMD EPYC).", "r²SCAN+U single point with independent-particle optics, 2 runs (40 atoms, 96 k-points, spin-polarised): 4.8 min (1 k-point for the optics, 129 empty bands) and 2.4 h (178 empty bands) on 16 vCPUs (AMD EPYC).", "Together these used 41 vCPU-hours."]}}